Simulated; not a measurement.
{"formula": "Rb2Cu2USe4", "space_group": "C2/m", "property": "refractive index and optical absorption", "method": {"name": "r²SCAN+rVV10 by independent particles, moved to HSE06's gap, without excitons, local fields, phonons or spin–orbit coupling", "program": "dft", "known_error": "We have no test on magnets, and in our tests on 54 other crystals with direct gaps over 1.2 eV, it missed the refractive index measured below the gap by 3% on average."}, "notes": ["Spin–orbit coupling, which is left out, splits a partly filled f shell, and may change the gap and this spectrum markedly.", "The onsets share the error of HSE06's gap. We have no test on such magnets, and in our tests on four magnetic dioxides of actinides HSE06 missed the measured gap by 0.3 eV on average.", "The remaining notes are on the crystal's structure and ground state.", "A partly filled 5f shell has several states in r²SCAN, and a calculation can end in one that is up to 0.1 eV per atom above the lowest, with another gap and another ranking of the magnetic orders.", "The ground state's moments on uranium are the spins alone, without the orbital moments that spin–orbit coupling brings. The real moments on uranium, and their order, may be quite different, or they may vanish.", "r²SCAN puts the filled 5f levels of uranium too high and the empty ones too low, so the real gap may be much wider than r²SCAN's.", "r²SCAN+rVV10 can choose the wrong magnetic order, or give one to a crystal that really has none."], "caution": "Some of these results are doubtful; see the notes after them.", "structure": {"cell": {"a": 14.896, "b": 4.118, "c": 8.035, "beta": 109.19}, "sites": [["Rb", "4i", 0.136, 0, 0.5609], ["Cu", "4i", 0.3192, 0, 0.0137], ["U", "2a", 0, 0, 0], ["Se", "4i", 0.1988, 0, 0.1695], ["Se", "4i", 0.4783, 0, 0.2323]], "relaxed_in": "r²SCAN+rVV10", "starting_structure": "a calculated one from the Alexandria database"}, "values": {"refractive_index_at_long_wavelengths": 2.48, "electronic_permittivity": 6.14, "refractive_index_at_589_nm": 2.91, "refractive_index_at_589_nm_by_polarisation": {"nearly perpendicular to the ab plane": 2.44, "at 3° from a": 3.04, "along b": 3.21}, "birefringence_at_long_wavelengths": 0.333, "birefringence_at_589_nm": 0.77, "abbe_number": null, "onset_of_direct_absorption_at_1_per_μm_eV": 2.03, "onset_above_band_gap_eV": 0.3, "onset_of_direct_absorption_at_10_per_μm_eV": 2.43, "direct_absorption_at_589_nm_per_μm": 2.0, "efficiency_of_an_ideal_solar_cell_0.5_μm_thick_by_direct_absorption_percent": 19.4}, "ground_state": {"method": "r²SCAN+rVV10", "program": "dft", "energy_above_hull_meV_per_atom": 0, "magnetic_order": "antiferromagnetic"}, "notes_on_the_results": {"notes": ["Every transition is moved up by 1.12 eV, which makes the least direct gap 1.73 eV, as in HSE06. That is also its band gap.", "The transition across r²SCAN+rVV10's least direct gap is forbidden or nearly so: its Kane energy 2|p|²/m is under 0.01 eV. The first transition at that point whose mean Kane energy is 1 eV or more lies 2.13 eV higher.", "Direct absorption that is under 1 per μm, but can still matter in a thick piece, begins at the least direct gap of 1.73 eV.", "Some polarisation reaches 1 per μm at 2.00 eV, and at 2.38 eV all of them do, a spread of 0.39 eV. The first polarisation lies along b and the last at 12° from c, 90° apart.", "Up to 9 eV, the mean ε₂, smoothed by 0.1 eV, has peaks of 3.8 at 2.6 eV, 5.2 at 4.5 eV and 6.8 at 8.3 eV.", "Light of 589 nm lies above the direct gap, so the index there is the real part of a complex one, which we haven't tested and which can change fast with the wavelength. The mean index doesn't rise from 656 nm to 486, where it is 2.75 and 2.70, so it has no Abbe number.", "Sunlight (AM1.5G) offers 21.7 mA/cm² above the band gap of 1.73 eV, of which a film 500 nm thick on a mirror, with no reflection at its front, absorbs 14.8. With only the radiative loss of a perfect absorber with that gap, a film's efficiency would be 19.4%. That is as uncertain as the absorption near the edge.", "The shift exceeds the gap that it corrects, so the strength of the absorption near the edge is uncertain. Where that absorption is strong, the index is uncertain too, even at long wavelengths. In a magnet one shift for all transitions is crude, and those within an ion's own shell, which colour many such crystals, are missing. With uranium, spin–orbit coupling could lower the edge by anything from almost nothing to about 1.2 eV, and no value from this spectrum is corrected for that. If p, d or f levels of uranium form a band edge, spin–orbit coupling mixes them, which can brighten a weak or forbidden transition, though not one that parity forbids, and can shrink the spread between polarisations. r²SCAN+rVV10 misplaces the f levels of uranium, so the transitions from or to them are unreliable.", "The remaining notes are on the crystal's structure and ground state.", "The ground state's band edges weren't searched for again with spin–orbit coupling, so its gap with that may be too wide."]}, "run_times": {"this_property": ["HSE06 single point with band energies, 2 runs (18 atoms, 18 k-points, bands at 8 k-points, spin-polarised): 21 min to 2.4 h each on 16 vCPUs (Intel Xeon).", "PBEsol+U single point, 3 runs (18 atoms, 6 k-points, spin-polarised): 24 s to 6.0 min each on 4 vCPUs (Intel Xeon), summing to 7.9 min.", "PBEsol+U search for the lowest filling of the orbitals (18 atoms, 6 k-points, spin-polarised, light settings): 9.2 min on 4 vCPUs (Intel Xeon).", "r²SCAN+rVV10 single point with independent-particle optics, 2 runs (18 atoms, 100 k-points, spin-polarised): 2.3 min (1 k-point for the optics, 52 empty bands) and 56 min (108 empty bands, k·p interpolation between the k-points) on 16 vCPUs (Intel Xeon).", "Together these used 60 vCPU-hours."]}}